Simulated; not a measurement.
{"formula": "Sc3Zr2Co2", "space_group": "C2/m", "property": "magnetic moments under pressure", "method": {"name": "r²SCAN, from cells of slightly less and more volume with the shape and atoms relaxed, at 0 K", "program": "dft", "known_error": "In our tests of r²SCAN on three strongly magnetic metals, the net moment's fall with pressure was within 12% of the measured one in two of them, but three times too small in YFe₂, and in 29 crystals whose d ln m/d ln V was 1 or more, another meta-GGA found no magnetic order in half, and typically differed by a factor of two in the rest."}, "notes": ["The remaining notes are on the crystal's structure and ground state.", "r²SCAN puts the magnetic metals Cr, Fe and Co too low in energy beside many of their compounds, so one that has been made can seem unstable, most of all where that element is among its competing phases.", "r²SCAN can give a metal moments that are too large, or that the real one lacks, and can choose the wrong order."], "values": {"log_moment_slope_with_log_volume": 3.8, "hydrostatic_bulk_modulus_GPa": 80.9}, "structure": {"cell": {"a": 11.129, "b": 3.246, "c": 8.389, "beta": 115.19}, "sites": [["Sc", "2a", 0, 0, 0], ["Sc", "4i", 0.1167, 0, 0.433], ["Zr", "4i", 0.3347, 0, 0.1846], ["Co", "4i", 0.3195, 0, 0.7648]], "relaxed_in": "r²SCAN", "starting_structure": "a calculated one from the Alexandria database"}, "ground_state": {"method": "r²SCAN", "program": "dft", "energy_above_hull_meV_per_atom": 61, "magnetic_order": "antiferromagnetic"}, "notes_on_the_results": {"notes": ["With 2% less and more volume (steps of 0.02 in ln V), and the shape and atoms relaxed, in the same magnetic order, the pressure changes by +1.68 and −1.56 GPa, which is a bulk modulus of 80.9 GPa. Each 1% of volume changes a by 0.33%, b by 0.34% and c by 0.32%, and the angles too.", "The integral of the spin density's size, which is 0.44 μB per atom, changes by −7.73% when squeezed and by +7.46% when stretched, so d ln m/d ln V is 3.80."]}, "run_times": {"this_property": ["r²SCAN relaxation in a fixed cell, 7 runs (14 atoms, 405 k-points, spin-polarised): from 63 s (1 step) to 2.8 min (5 steps) on 16 vCPUs (AMD EPYC), summing to 12 min."]}}